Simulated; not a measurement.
{"formula": "Ba3MgSb2O9", "space_group": "P6_3/mmc", "property": "point defect", "of": {"defect": "Sm on Ba's site", "site": ["Ba", "2b", 0, 0, 0.25]}, "method": {"name": "r²SCAN supercell at one k-point, searched from several starting structures in PBEsol, relaxed in VASP, given its energies by single points in our DFT code, corrected for its size, and set against HSE06's band edges, with the 4f electrons of Sm held in the core, as many as Sm³⁺ has", "program": "VASP 6.6.1 for the supercells' structures, with our DFT code for their energies, our DFT code for the band edges and the permittivity, and pydefect 0.10.1 for the correction", "known_error": "This sort of defect wasn't checked systematically, but donors' levels deeper than 0.1 eV were 0.4 eV from measured ones on average, and anion vacancies' 0.6 eV; any level at which the 4f shell of Sm gains or loses an electron is missing, and so is any charge that needs one; formation energies were 0.5 eV off for Schottky and Frenkel pairs, nearly all in halides, and a like calculation of neutral oxygen vacancies was 0.8 eV off. All those tests but the oxygen vacancies' had VASP's energies for the supercells, and not our DFT code's. The cells weren't relaxed again in our DFT code, which would usually change the energies only slightly."}, "notes": ["The 4f electrons of Sm are held in the core, so any band edge, level or trapping that they would bring is left out.", "The remaining notes are on the crystal's structure and ground state.", "The gap in r²SCAN is typically 20 to 30% too narrow, by our tests."], "caution": "Some of these results are doubtful; see the notes after them.", "values": {"host_band_gap_eV": 4.82, "stable_charges": null, "transition_levels": [{"charges": "+1/0", "above_valence_band_eV": null, "below_conduction_band_eV": null}, {"charges": "0/-1", "above_valence_band_eV": null, "below_conduction_band_eV": null}], "formation_energy_with_fermi_level_at_valence_band_top_eV": {"+1": -1.32, "0": null, "-1": 7.15}, "formation_energy_with_fermi_level_in_mid_gap_eV": 1.09, "growth_for_these_energies": {"favours_the_defect": "most", "chemical_potentials_from_elements_at_0_K_eV": {"Sm": -6.07, "Ba": -4.23}, "in_equilibrium_with": ["solid MgO from the Materials Project", "solid Sm₃Sb₅O₁₂ from the Materials Project", "solid Ba₂SmSbO₆ from the Materials Project", "solid Sm₃Mg₂Sb₃O₁₄ from OQMD"]}, "unpaired_electrons_outside_4f_shells": {"+1": 0, "0": 1, "-1": 0}}, "structure": {"cell": {"a": 5.859, "c": 14.459}, "sites": [["Ba", "2b", 0, 0, 0.25], ["Ba", "4f", "1/3", "2/3", 0.0891], ["Mg", "2a", 0, 0, 0], ["Sb", "4f", "1/3", "2/3", 0.6512], ["O", "6h", 0.5185, 0.037, 0.25], ["O", "12k", 0.1692, 0.3384, 0.5837]], "relaxed_in": "r²SCAN", "starting_structure": "a measured one from the Crystallography Open Database"}, "ground_state": {"method": "r²SCAN", "program": "our DFT code", "energy_above_hull_meV_per_atom": 0, "magnetic_order": "none"}, "notes_on_the_results": {"notes": ["Charges from +1 to −1 were calculated, in a supercell of 90 atoms whose images lie 10.1 Å apart. There, at one mean-value k-point, away from Γ, VASP relaxed 13 defect structures with PBEsol, and then, with r²SCAN, the best at each charge that the defect held. A relaxation stops, often at its first step in the second functional, once it is predicted to gain under 4 meV more in the first or 8 meV in the second, and that gain is counted. One that runs out of steps may have up to 50 meV left. The size correction (after Kumagai and Oba) uses a static permittivity of 16 to 20 by axis. Of two sites it is on the one that is lowest at a charge of +1, by 0.01 eV in PBEsol. Its other charges were started only there, and on another site its levels may differ.", "Aligned by the mean electrostatic potential, HSE06's valence-band top lies 0.83 eV below r²SCAN's, and its conduction-band bottom 0.29 eV above r²SCAN's, whose gap is 3.70 eV with the supercell's settings. These values leave out spin–orbit coupling, which hardly changes the ground state's gap. Unless it is said below, a deep level stays put while those edges move, so its depth changes by that edge's shift.", "The formation energies and levels are from single points in our DFT code with r²SCAN, at the same k-point, on the structures that VASP relaxed: the perfect cell's and the defect's at charges of +1, 0 and −1, and also as the trapped electron distorts it. The elements' energies are our DFT code's too, as the chemical potentials are. The structures, the spins, the orbitals that decide which states count and the relaxation that follows a capture are VASP's. So are r²SCAN's own gap and band edges above. Our DFT code holds the 4f electrons of Sm in the core too, with an f projector that was set by agreement with VASP.", "The charges' crossing (+1/−1) lies 4.24 eV above the valence-band top.", "At a charge of +1, it has 11 O at 2.43 to 3.15 Å, where Ba had 12 O at 2.94 Å (of which 1 O is now 3.52 Å away), and lies 0.4 Å off the site. At a charge of −1, it has 7 O at 2.30 to 3.10 Å, where Ba had 12 O at 2.94 Å (of which 5 O are now 3.14 to 3.32 Å away), and lies 0.3 Å off the site, and 2 O atoms have moved 0.6 to 0.7 Å off their sites. At a charge of 0 the defect has the localised electron. 31% of its orbital is on one Sb, with 61% in all on six O nearby. The Sb's 6 bonds to O, of 1.92 to 2.09 Å, lengthen by between 0.04 and 0.27 Å.", "The following capture's numbers are only for information, and aren't settled, since the energy of one of its two charges isn't. At a charge of 0 the defect can capture a hole from the valence-band top, which frees 3.97 eV. The atoms then move, by 6.1 amu^½ Å in mass-weighted distance, and give 1.57 eV to phonons, so the emission peaks at 2.39 eV. Of that relaxation, 0.32 eV is the correction for the cell's size, mostly for the ions' polarisation beyond it. The motion and its forces are only those within the cell. By the forces that set off that motion, the phonons' mean energy is 61 meV, and so the Huang–Rhys factor is 26. That makes the band 0.73 eV wide at half its height in the cold, and 0.80 eV at 300 K. The two states' parabolas cross 0.91 eV up, which is the classical barrier to capture without light. Any error in HSE06's gap passes into these energies.", "At a charge of 0 the electron is loosely trapped. In our tests such ones came out up to 1.1 eV deeper than in HSE06, so that charge's energy and levels aren't settled.", "These numbers aren't settled, and are only for information. The charges that came out stable are +1, 0 and −1. With the Fermi level at the valence-band top, the formation energy came out at 2.65 eV at a charge of 0. A localised carrier's energy is from an orbital of the distorted cell without it, and moves with its band edge from r²SCAN to HSE06. Counted from the valence-band top, the runs put the level (+1/0) at 3.97 eV and the level (0/−1) at 4.50 eV.", "O₂ is taken as no richer than at 1000 K and 1 bar, and all else is at 0 K. With the Fermi level less than 1.32 eV above the valence-band top its energy is below zero, so it would form until it had pushed the Fermi level back.", "Only the nearest neighbours are listed, so longer bonds may be left out. HSE06 often makes so wide a gap too narrow, by a few tenths of an eV or, in the widest, by over 2 eV, so levels may lie further from one edge or both than is given, and one just inside the true gap may be missed. The edges' error also passes into the formation energies of charged states, and of those with a shallow or localised carrier."]}, "run_times": {"this_property": ["Our DFT code, HSE06 single point with band energies (30 atoms, 32 k-points, bands at 1 k-point): 1.9 min on 16 vCPUs (AMD EPYC).", "Our DFT code, r²SCAN single point with band energies (30 atoms, 50 k-points, bands at 4 k-points): 24 s on 4 vCPUs (AMD EPYC).", "Our DFT code, r²SCAN DFPT Γ-point phonons, permittivity and Born charges with their ground state (30 atoms, 32 k-points, further k-points of its own for the field's response): 2.5 min on 16 vCPUs (Intel Xeon).", "pydefect, finite-size charge corrections, 23 runs: 2 to 6 s each on 4 vCPUs, summing to 75 s.", "Our DFT code, r²SCAN single point, 4 runs (90 atoms, 1 k-point): from 16 s (charged cell) to 29 s (spin-polarised) on 16 vCPUs (Intel Xeon), summing to 79 s.", "Our DFT code, r²SCAN single point (90 atoms, 1 k-point): 45 s on 4 vCPUs (Intel Xeon).", "Our DFT code, r²SCAN single point with band energies (30 atoms, 50 k-points, bands at 13 k-points): 27 s on 4 vCPUs (Intel Xeon).", "Its runs, timed or not, include those on the perfect crystal, and any on an element, but not those behind its hull of competing phases."]}}